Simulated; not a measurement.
{"formula": "C18H12CuKN2O2", "space_group": "P-1", "property": "orbital make-up of the electronic states", "method": {"name": "r²SCAN+rVV10, with Löwdin's projections of the states", "program": "our DFT code", "known_error": "In our tests on 61 crystals, our DFT code and VASP agreed within 0.05 eV on a centre and 1 point on a share nine times in ten, but another choice of orbitals often changes a share by 10 to 60% of itself, and typically moves a centre by 0.1 eV, or by 0.3 for an early metal's d and 0.7 for a metal's p."}, "notes": ["Our DFT code projects the states on free atoms' orbitals, made orthogonal by Löwdin's method, and our own script averages over energy, so counts and shares are approximate.", "A shell's centre is the mean energy of the middle 80% of its filled states, over all its element's atoms, and its marks are the means around their 10% and 90% points. Its count includes its share of the bonds, so a formally empty shell has one too.", "What a shell has below the lowest energy that is counted, as in the 2s bands of N, O and F, is left out, so its count can be short.", "Energies are from the valence-band top, and states are counted down to −12 eV, or −17 for K 3p. A shell may have gaps between its marks, so its centre is a mean and needn't be a level. Weight in a distant band can pull a mark far out, and the centre too.", "The shares of the highest filled and the lowest empty state are means over any states that are degenerate with them. Those within 0.3 eV can differ, since a flatter band nearby can outweigh that state.", "The rest of the states lies in shells that aren't named, such as most elements' outer s, or in no orbital, as between the atoms. Most metals' empty p shells aren't projected on, so their neighbours' counts and shares take in part of that weight.", "The remaining notes are on the crystal's structure and ground state.", "r²SCAN binds monovalent Cu in oxides too weakly against divalent Cu and the metal, by about 0.1 eV for each Cu atom in our test against measurement. So it makes Cu₂O unstable against CuO and Cu, though the real one is stable.", "r²SCAN+rVV10 puts Cu's and Ag's filled d levels too high, so such a compound's gap is typically 0.6 to 1.1 eV too narrow, and can close."], "structure": {"cell": {"a": 7.269, "b": 10.277, "c": 10.845, "alpha": 72.31, "beta": 71.39, "gamma": 80.5}, "sites": [["K", "2i", 0.2396, 0.0781, 0.4853], ["Cu", "2i", 0.3267, 0.8218, 0.3399], ["C", "2i", 0.0066, 0.4455, 0.7635], ["C", "2i", 0.0423, 0.309, 0.266], ["C", "2i", 0.08, 0.4433, 0.1878], ["C", "2i", 0.0841, 0.7184, 0.603], ["C", "2i", 0.1357, 0.4671, 0.6315], ["C", "2i", 0.1723, 0.603, 0.5508], ["C", "2i", 0.1848, 0.9974, 0.1186], ["C", "2i", 0.1839, 0.1114, 0.0081], ["C", "2i", 0.2372, 0.3593, 0.5756], ["C", "2i", 0.297, 0.7354, 0.8984], ["C", "2i", 0.3047, 0.8523, 0.789], ["C", "2i", 0.3172, 0.207, 0.9698], ["C", "2i", 0.36, 0.3895, 0.4463], ["C", "2i", 0.3831, 0.5264, 0.3721], ["C", "2i", 0.415, 0.7129, 0.9815], ["C", "2i", 0.4416, 0.0717, 0.1556], ["C", "2i", 0.4325, 0.9531, 0.7591], ["C", "2i", 0.4501, 0.1908, 0.0452], ["O", "2i", 0.1227, 0.8418, 0.5277], ["O", "2i", 0.4491, 0.0623, 0.6574], ["N", "2i", 0.2949, 0.6311, 0.4221], ["N", "2i", 0.3111, 0.9762, 0.1896], ["H", "2i", -0.0247, 0.342, 0.8238], ["H", "2i", 0.0819, 0.9201, 0.1507], ["H", "2i", 0.0763, 0.123, 0.9552], ["H", "2i", 0.1077, 0.2235, 0.224], ["H", "2i", 0.1798, 0.4583, 0.0867], ["H", "2i", 0.194, 0.6615, 0.9166], ["H", "2i", 0.21, 0.8643, 0.726], ["H", "2i", 0.2243, 0.2544, 0.6382], ["H", "2i", 0.3179, 0.2961, 0.8846], ["H", "2i", 0.4075, 0.6219, 0.0655], ["H", "2i", 0.4472, 0.3109, 0.4002], ["H", "2i", 0.4797, 0.5512, 0.2702]], "relaxed_in": "r²SCAN+rVV10", "starting_structure": "a measured one from the Crystallography Open Database"}, "values": {"filled_shells": {"K 3p": {"electrons_per_atom": 6.0, "centre_eV": -13.6, "lower_mark_eV": -13.7, "upper_mark_eV": -13.4}, "Cu 3d": {"electrons_per_atom": 9.6, "centre_eV": -0.89, "lower_mark_eV": -3.0, "upper_mark_eV": -0.1}, "C 2p": {"electrons_per_atom": 2.6, "centre_eV": -5.81, "lower_mark_eV": -9.5, "upper_mark_eV": -2.0}, "O 2p": {"electrons_per_atom": 4.8, "centre_eV": -4.23, "lower_mark_eV": -7.5, "upper_mark_eV": -0.9}, "N 2p": {"electrons_per_atom": 3.3, "centre_eV": -5.76, "lower_mark_eV": -9.0, "upper_mark_eV": -2.8}, "H 1s": {"electrons_per_atom": 0.6, "centre_eV": -6.9, "lower_mark_eV": -9.8, "upper_mark_eV": -4.5}}, "shares_within_0.3_eV_of_the_valence_band_top_percent": {"Cu 3d": 61, "C 2p": 15, "O 2p": 13, "N 2p": 5, "the rest": 6}, "shares_within_0.3_eV_of_the_conduction_band_bottom_percent": {"C 2p": 65, "N 2p": 20, "Cu 3d": 7, "O 2p": 3, "the rest": 5}, "shares_of_the_highest_filled_state_percent": {"Cu 3d": 63, "O 2p": 12, "C 2p": 11, "N 2p": 6, "the rest": 8}, "shares_of_the_lowest_empty_state_percent": {"C 2p": 64, "N 2p": 19, "Cu 3d": 7, "O 2p": 4, "the rest": 5}}, "ground_state": {"method": "r²SCAN+rVV10", "program": "our DFT code", "energy_above_hull_meV_per_atom": 196, "magnetic_order": "none"}, "notes_on_the_results": {"notes": ["The highest energy at which K 3p holds most of the states is −13.43 eV, and the next band begins 0.65 eV above that.", "The remaining notes are on the crystal's structure and ground state.", "Its volume ends 6% smaller than in the measured structure from which it began. The calculation leaves out thermal and zero-point expansion."]}, "run_times": {"this_property": ["Our DFT code, r²SCAN+rVV10 single point with density of states (72 atoms, 36 k-points, 288-point k-mesh for the density of states): 4.3 min on 16 vCPUs (AMD EPYC)."]}}